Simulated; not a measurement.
{"material": "amorphous Ni₅₂Hf₃₅Al₁₃", "family": "amorphous metals", "design": {"base": "Ni", "second": "Hf", "second_percent": 35, "third": "Al", "third_percent": 13, "fourth": null, "fourth_percent": 0}, "nominal_atomic_percent": {"Al": 13.0, "Hf": 35.0, "Ni": 52.0}, "method": "One cell of this glass, which learned potentials quenched from the melt and DFT then relaxed. One cell's values scatter about the glass's. So fast a quench leaves more disorder than a real glass has, and the composition may really crystallise or unmix. VASP then calculated the cells in r²SCAN at one k-point, without spin. A cell counts as relaxed if no force is over 0.15 eV/Å. For the moduli, our DFT code relaxed the atoms of this cell further, to a tolerance of 0.01 eV/Å, in r²SCAN at one k-point, at VASP's volume and with spin treated as in VASP. No atom moved by more than 0.03 Å. Our DFT code then relaxed the atoms again under each of six strains, at ±1%. A cell gives no moduli if an atom then moves by over 0.15 Å. One k-point is coarse for a metal, so a finer mesh could move the moduli either way. The moduli are Voigt's averages, an upper bound. Neighbours are counted within the mean of their solid-angle shells, and their means are over the atoms. The mean bond length is over all those pairs. The check against measurements used each kind of bond's median instead, and not this mean. The formation energy is from the elements' crystals and molecules, whose runs had their own cutoff and k-meshes, with no correction.", "check_against_measurements": {"summary": "Against measurements on amorphous metals, this method's mean error, and its root-mean-square error in a change, were: density 3% high and 9% (31 cases); Young's modulus 9% low and 17% (58 cases, and 2 with no value). Over amorphous materials of all sorts, they were 1% high and 2% for 50 bond lengths, and 1% high and 13% for 53 coordination numbers. No formation energy or thermal conductivity was compared. Magnetisations were compared almost only for alloys rich in Fe, Co and Ni. The spins start parallel, so a dilute alloy can keep a moment here and really be no ferromagnet, as Co₄₅Y₅₅ did, with 0.12 T. Moduli for which DFT relaxed the atoms under strain, as here, weren't compared with measurements. In those that were, a learned potential proposed how the atoms shift, which relaxes them less fully, and so gives stiffer values. So this record's method is probably further below measured moduli, on average, than that comparison shows.", "properties": {"density": {"bar": "missed, with an error in a change of 9%, against a bar of 5.5% and 80% for predicting no change", "least_change_taken_as_resolved": "10%"}, "Young's modulus": {"bar": "unchecked", "least_change_taken_as_resolved": "22%"}}}, "atoms_in_the_cell": {"Al": 12, "Hf": 34, "Ni": 50}, "density_g_per_cm3": 10.92, "youngs_modulus_gpa": 107.563, "mean_coordination": 11.917, "mean_bond_length_angstrom": 2.775, "formation_energy_ev_per_atom": -0.429, "bulk_modulus_gpa": 158.736, "shear_modulus_gpa": 38.774, "failures": [], "structure_from_the_learned_potential": {"cubic_cell_side_angstrom": 11.24, "positions_angstrom": {"Al": [[8.607, 2.949, 10.311], [9.275, 10.889, 7.389], [8.464, 2.082, 1.746], [10.109, 2.203, 8.184], [2.747, 10.704, 7.994], [8.122, 4.553, 5.67], [7.394, 11.025, 5.221], [6.25, 7.954, 8.089], [2.503, 7.992, 10.753], [8.638, 7.734, 1.781], [2.273, 9.12, 4.076], [1.481, 3.413, 4.989]], "Hf": [[9.158, 10.55, 2.278], [6.467, 2.3, 4.332], [9.996, 3.803, 3.597], [5.815, 2.94, 9.5], [4.042, 4.195, 3.323], [5.802, 10.786, 8.105], [11.078, 8.746, 0.441], [5.538, 2.331, 1.319], [2.527, 10.215, 1.356], [7.09, 0.302, 10.999], [3.75, 8.329, 6.335], [6.121, 6.606, 5.29], [8.705, 8.064, 6.463], [1.428, 5.868, 3.743], [10.087, 0.148, 10.218], [1.685, 2.72, 7.739], [8.686, 7.34, 9.631], [0.522, 9.656, 6.381], [2.157, 6.214, 8.311], [10.773, 1.15, 5.429], [8.243, 4.926, 1.224], [5.213, 9.514, 3.567], [4.851, 6.117, 10.102], [3.853, 0.7, 10.294], [0.992, 5.755, 0.478], [5.926, 6.75, 2.347], [9.87, 5.134, 8.058], [5.42, 9.102, 10.683], [1.971, 1.104, 3.539], [5.28, 3.998, 6.688], [10.573, 8.099, 3.834], [4.361, 0.193, 5.621], [11.131, 2.858, 0.557], [3.072, 3.703, 11.112]], "Ni": [[8.379, 6.242, 3.762], [4.919, 10.961, 1.233], [3.9, 8.547, 8.85], [0.495, 0.298, 0.925], [7.873, 9.733, 8.919], [5.592, 4.732, 0.778], [1.691, 7.795, 2.028], [1.487, 8.656, 8.475], [3.688, 2.541, 5.312], [7.718, 8.695, 3.956], [10.255, 5.966, 5.327], [9.969, 5.107, 10.633], [10.424, 3.544, 6.165], [3.781, 7.105, 3.826], [0.83, 4.229, 9.602], [7.377, 5.042, 9.988], [1.96, 0.843, 6.125], [6.29, 1.678, 6.88], [4.086, 8.273, 1.514], [0.884, 5.136, 6.489], [8.487, 2.043, 6.192], [8.602, 9.353, 11.167], [7.248, 5.838, 7.591], [9.605, 10.154, 4.981], [6.74, 4.473, 3.298], [6.177, 9.183, 5.955], [7.802, 3.485, 7.972], [0.409, 0.316, 8.125], [10.984, 7.291, 7.32], [8.745, 1.238, 3.923], [0.096, 6.991, 9.689], [10.416, 9.204, 8.888], [7.919, 1.188, 8.699], [4.638, 6.28, 7.559], [10.793, 1.463, 2.733], [2.838, 1.622, 1.222], [3.248, 5.346, 5.683], [6.762, 9.278, 1.551], [1.306, 1.584, 10.127], [6.802, 0.326, 2.62], [0.44, 10.269, 3.043], [3.36, 5.94, 1.488], [3.653, 4.127, 8.668], [1.435, 3.66, 2.437], [1.456, 7.375, 5.717], [4.416, 0.988, 3.237], [1.444, 10.338, 10.164], [10.501, 6.048, 2.23], [6.935, 7.089, 0.124], [4.03, 1.651, 7.846]]}}, "structure_relaxed_by_dft": {"cubic_cell_side_angstrom": 11.235, "positions_angstrom": {"Al": [[8.545, 2.955, 10.334], [9.267, 10.865, 7.354], [8.515, 2.06, 1.722], [10.109, 2.204, 8.192], [2.727, 10.694, 7.986], [8.144, 4.587, 5.662], [7.427, 11.017, 5.214], [6.221, 7.971, 8.124], [2.442, 7.972, 10.725], [8.602, 7.733, 1.784], [2.267, 9.06, 4.011], [1.574, 3.345, 4.99]], "Hf": [[9.158, 10.524, 2.256], [6.546, 2.357, 4.311], [10.022, 3.778, 3.598], [5.779, 2.901, 9.498], [4.082, 4.21, 3.348], [5.769, 10.824, 8.149], [11.015, 8.68, 0.434], [5.567, 2.353, 1.272], [2.483, 10.195, 1.308], [7.134, 0.309, 10.973], [3.747, 8.259, 6.346], [6.102, 6.62, 5.272], [8.714, 8.029, 6.446], [1.418, 5.788, 3.727], [10.088, 0.098, 10.191], [1.688, 2.715, 7.754], [8.692, 7.347, 9.591], [0.547, 9.667, 6.322], [2.152, 6.185, 8.33], [10.789, 1.168, 5.448], [8.199, 4.925, 1.252], [5.233, 9.546, 3.531], [4.8, 6.129, 10.18], [3.706, 0.737, 10.283], [0.957, 5.715, 0.484], [5.898, 6.818, 2.34], [9.876, 5.125, 8.046], [5.343, 9.144, 10.724], [2.016, 0.971, 3.581], [5.333, 4.022, 6.728], [10.546, 8.068, 3.803], [4.424, 0.177, 5.618], [11.092, 2.866, 0.596], [3.037, 3.698, 11.161]], "Ni": [[8.413, 6.269, 3.796], [4.885, 11.007, 1.243], [3.858, 8.616, 8.851], [0.467, 0.275, 0.908], [7.846, 9.739, 8.881], [5.556, 4.766, 0.869], [1.622, 7.73, 2.003], [1.464, 8.626, 8.408], [3.795, 2.531, 5.325], [7.71, 8.706, 3.966], [10.294, 5.959, 5.282], [9.909, 5.1, 10.63], [10.513, 3.557, 6.161], [3.773, 7.096, 3.823], [0.777, 4.217, 9.588], [7.294, 5.062, 9.977], [2.028, 0.843, 6.125], [6.31, 1.682, 6.856], [3.976, 8.259, 1.567], [0.95, 5.116, 6.476], [8.501, 2.122, 6.188], [8.543, 9.334, 11.132], [7.307, 5.9, 7.575], [9.643, 10.147, 4.95], [6.729, 4.574, 3.357], [6.146, 9.217, 5.98], [7.796, 3.498, 8.005], [0.391, 0.309, 8.081], [10.994, 7.268, 7.25], [8.79, 1.228, 3.919], [0.075, 6.956, 9.651], [10.403, 9.168, 8.834], [7.914, 1.186, 8.676], [4.646, 6.248, 7.627], [10.852, 1.445, 2.758], [2.952, 1.624, 1.328], [3.313, 5.368, 5.69], [6.765, 9.332, 1.559], [1.201, 1.605, 10.086], [6.82, 0.395, 2.585], [0.416, 10.25, 3.045], [3.328, 5.912, 1.515], [3.65, 4.112, 8.713], [1.484, 3.521, 2.484], [1.474, 7.351, 5.672], [4.48, 1.094, 3.271], [1.413, 10.301, 10.11], [10.464, 6.044, 2.214], [6.937, 7.129, 0.094], [4.054, 1.666, 7.821]]}}, "run_times": ["melt and quench on the learned potential PET-MAD-S 1.6, 6 runs (96 to 104 atoms): 3,994 to 4,606 s each on 4 vCPUs (Intel Xeon).", "tight r²SCAN relaxation in our DFT code, 6 runs (96 to 104 atoms): 42 to 99 s each on 16 vCPUs (AMD EPYC).", "r²SCAN relaxations in our DFT code at a strain of each sign, 26 runs (96 to 104 atoms): 66 to 294 s each on 16 vCPUs (AMD EPYC, Intel Xeon)."]}